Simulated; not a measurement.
{"formula": "PdSe", "space_group": "P4_2/mbc", "property": "spin–orbit splittings at the band edges", "method": {"name": "r²SCAN with spin–orbit coupling", "program": "dft", "known_error": "In our tests on 11 semiconductors with no atom heavier than tellurium, r²SCAN's split-off energies were typically 5% under the measured ones (in Carrier and Wei, arXiv:cond-mat/0403409), while its gaps are usually too narrow, and its spin splittings have had only one test against measurement (Sakano et al., arXiv:1205.3005)."}, "notes": ["The bands, and so the gap, were made self-consistent with spin–orbit coupling, with no atom moved.", "The crystal has an inversion, which with time reversal keeps every level twofold, so no band's spins are split.", "Coordinates of k are in the reciprocal axes of the conventional cell."], "caution": "The crystal's structure or ground state is in some doubt; see the notes after the results.", "values": {"r²SCAN_gap_without_the_coupling_eV": 0.35, "r²SCAN_gap_with_the_coupling_eV": 0.32, "valence_top_at": "Γ", "conduction_bottom_at": "near k = (0.44, 0, 0.5)", "valence_spin_splitting_meV": 0, "valence_spin_splitting_coefficient_α_eV_Å": 0, "conduction_spin_splitting_meV": 0, "conduction_spin_splitting_coefficient_α_eV_Å": 0}, "measured": ["Measured on PdSe (B34, P42/m): band gap 0.2 eV (polycrystal, thermal gap, n-type).", "Measured on PdSe (P42/m): band gap 0.2 eV (thermal gap)."], "structure": {"cell": {"a": 11.688, "c": 7.057}, "sites": [["Pd", "8g", 0.1128, 0.6128, 0.25], ["Pd", "8h", 0.0448, 0.1303, 0], ["Pd", "8h", 0.2314, 0.3578, 0], ["Se", "8g", 0.4036, 0.9036, 0.25], ["Se", "16i", 0.1103, 0.823, 0.2245]], "relaxed_in": "r²SCAN", "starting_structure": "a measured one from the Crystallography Open Database"}, "ground_state": {"method": "r²SCAN", "program": "dft", "energy_above_hull_meV_per_atom": 0, "magnetic_order": "none"}, "notes_on_the_results": {"notes": ["Without the coupling, neither edge is a threefold level that lies clear of the other bands, so no split-off energy is given.", "The remaining notes are on the crystal's structure and ground state.", "In r²SCAN, a gap as narrow as this crystal's is often half the real one, or less."]}, "run_times": {"this_property": ["r²SCAN+SOC single point with band energies (48 atoms, 16 k-points, with a search for the band edges over many further k-points): 3.4 min on 16 vCPUs (AMD EPYC)."]}}